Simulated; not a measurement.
{"formula": "BaSnO3", "space_group": "P2_1/c", "property": "elastic stiffness", "method": {"name": "r²SCAN, from the stresses under strains of about 1% with the atoms relaxed, at 0 K", "program": "dft", "known_error": "In our tests of r²SCAN on semiconductors and insulators without moments, the bulk modulus was typically 6% from the measured one (167 crystals), and the shear modulus 4%, mostly too high (57)."}, "notes": ["The constants are the independent ones, in Voigt's notation, with x along a and y in the plane of a and b.", "The first three moduli are a polycrystal's, as Hill's means of Reuss's and Voigt's bounds, and they give the sound speeds and the Debye temperature. The hydrostatic bulk modulus is a single crystal's, in the limit of zero pressure. The minimum conductivity is Cahill's estimate of what vibrations alone would carry in the same solid fully disordered, at high temperature, and isn't the crystal's.", "An elastically stable crystal can still have unstable vibrations.", "The values leave out spin–orbit coupling.", "The remaining notes are on the crystal's structure and ground state.", "The gap in r²SCAN is typically 20 to 30% too narrow, by our tests."], "values": {"bulk_modulus_GPa": 106, "shear_modulus_GPa": 50.8, "young_modulus_GPa": 132, "poisson_ratio": 0.29, "elastically_stable": true, "elastic_constants_GPa": {"C11": 143, "C12": 81.7, "C13": 89.9, "C22": 194, "C23": 54.0, "C33": 169, "C44": 48.8, "C55": 69.1, "C66": 59.7, "C15": -4.2, "C25": -19.9, "C35": 1.7, "C46": -12.9}, "density_g_per_cm3": 6.67, "hydrostatic_bulk_modulus_GPa": 105, "bulk_modulus_bounds_GPa": [105, 106], "shear_modulus_bounds_GPa": [47.5, 54.2], "universal_anisotropy_index": 0.72, "bulk_over_shear_modulus": 2.08, "young_moduli_along_x_y_z_GPa": [79.3, 143, 112], "linear_compressibilities_along_x_y_z_per_TPa": [3.32, 2.96, 3.2], "longitudinal_sound_speed_km_per_s": 5.1, "transverse_sound_speed_km_per_s": 2.76, "mean_sound_speed_km_per_s": 3.08, "debye_temperature_K": 371, "minimum_lattice_thermal_conductivity_W_per_m_K": 0.97}, "measured": ["Measured on BaSnO3 (Pm-3m): Debye temperature 522 K (ceramic, from elastic constants, 95% dense, ultrasonic pulse-echo).", "Measured on BaSnO3 (cubic, Pm-3m): Debye temperature 522 K (ceramic, from elastic constants, about 95% dense, ultrasonic pulse-echo).", "Measured on BaSnO3 (Pm-3m): Poisson's ratio 0.221 (polycrystal, 95% dense, ultrasonic pulse-echo).", "Measured on BaSnO3 (cubic, Pm-3m): Poisson's ratio 0.22 (ceramic, 298 K, about 95% dense, derived from measured E and G).", "Measured on BaSnO3 (Pm-3m): Young's modulus 244 GPa (powder, ultrasonic pulse-echo).", "Measured on BaSnO3 (Pm-3m): Young's modulus 244 GPa (ceramic, 298 K, 95% dense).", "Measured on BaSnO3 (cubic perovskite, Pm-3m): bulk modulus 178 GPa (powder, high-pressure x-ray diffraction).", "Measured on BaSnO3 (cubic, Pm-3m): bulk modulus 145.87 GPa (ceramic, 298 K, about 95% dense, derived from measured E and G).", "Measured on BaSnO3 (cubic perovskite, Pm-3m): bulk modulus 176 GPa (powder, 300 K, high-pressure synchrotron x-ray diffraction).", "Measured on BaSnO3 (perovskite type, Pm-3m): density 7.232 g/cm³ (X-ray cell volume).", "Measured on BaSnO3 (cubic, Pm-3m): density 7.23 g/cm³ (calculated from lattice constant).", "Measured on BaSnO3 (Pm-3m): density 7.24 g/cm³.", "Measured on BaSnO3 (cubic, Pm-3m): longitudinal speed of sound 6150 m/s (single crystal, 298 K, flux-grown).", "Measured on BaSnO3 (Pm-3m): longitudinal speed of sound 6.373 km/s (polycrystal, 95% dense, ultrasonic pulse-echo).", "Measured on BaSnO3 (cubic, Pm-3m): shear modulus 99.9 GPa (ceramic, 298 K, about 95% dense).", "Measured on BaSnO3 (cubic, Pm-3m): shear modulus 99.9 GPa (ceramic).", "Measured on BaSnO3 (Pm-3m): transverse speed of sound 3.81 km/s (at 95% of the theoretical density, at room temperature, by ultrasonic pulse-echo, on a sintered polycrystal).", "Measured on BaSnO3 (cubic perovskite, Pm-3m): transverse speed of sound 3.333 km/s.", "Measured on BaSnO3 (cubic, Pm-3m): transverse speed of sound 3.333 km/s (single crystal, 298 K)."], "structure": {"cell": {"a": 7.076, "b": 5.537, "c": 7.797, "beta": 97.66}, "sites": [["Ba", "4e", 0.1207, 0.2304, 0.1743], ["Sn", "4e", 0.4173, 0.7428, 0.5722], ["O", "4e", 0.1456, 0.6876, 0.0939], ["O", "4e", 0.3254, 0.0788, 0.9463], ["O", "4e", 0.4466, 0.5674, 0.8327]], "relaxed_in": "r²SCAN", "starting_structure": "a calculated one from the Alexandria database"}, "ground_state": {"method": "r²SCAN", "program": "dft", "energy_above_hull_meV_per_atom": 118, "magnetic_order": "none"}, "notes_on_the_results": {"notes": ["The remaining notes are on the crystal's structure and ground state.", "The crystal lies 118 meV per atom above another structure of this formula, a measured one (COD 1538370) in space group Pm-3m."]}, "run_times": {"this_property": ["r²SCAN relaxation in a fixed cell for the elastic constants, 9 runs (20 atoms, 72 k-points): from 6 s (1 step) to 22 s (5 steps) on 16 vCPUs, summing to 2.2 min."]}}